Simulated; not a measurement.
{"formula": "C10H4Cl6N2", "space_group": "C2/c", "property": "electric field gradients and quadrupole couplings", "method": {"name": "r²SCAN+rVV10", "program": "dft", "known_error": "In our tests on 74 crystals, 83 quadrupole couplings of various elements lay typically 10% from the measured ones, and within 25% four times in five, though small ones can be far off."}, "notes": ["The gradients are for atoms at rest. Vzz is the tensor's principal value of largest size. A coupling is the size of eQVzz/h, for the isotope's tabulated quadrupole moment Q (Stone, IAEA, INDC(NDS)-0833, 2021). A site's number counts its element's sites in the structure's order.", "Our tests had no ²H, and no ¹⁴N in a molecule. Where water or a CH₃, NH₃ or NH₄ group turns, a measured coupling is an average, and can be far smaller.", "The remaining notes are on the crystal's structure and ground state.", "In a crystal of molecules, the gap in r²SCAN+rVV10 was typically 35 to 45% narrower than by G₀W₀ in our tests."], "structure": {"cell": {"a": 19.598, "b": 6.562, "c": 10.494, "beta": 111.09}, "sites": [["C", "4e", 0, 0.0465, 0.25], ["C", "4e", 0, 0.8294, 0.25], ["C", "8f", 0.0508, 0.1472, 0.3629], ["C", "8f", 0.0931, 0.1802, 0.9578], ["C", "8f", 0.0979, 0.034, 0.4678], ["C", "8f", 0.1433, 0.3195, 0.0696], ["H", "8f", 0.0523, 0.3125, 0.3655], ["H", "8f", 0.1375, 0.1074, 0.5555], ["N", "8f", 0.0466, 0.2797, 0.8543], ["Cl", "8f", 0.0891, 0.4833, 0.1296], ["Cl", "8f", 0.1962, 0.4715, 0.997], ["Cl", "8f", 0.2034, 0.1832, 0.2119]], "relaxed_in": "r²SCAN+rVV10", "starting_structure": "a measured one from the Crystallography Open Database"}, "values": {"sites": {"C1": {"Vzz_1e21_V_per_m2": 2.84, "asymmetry": 0.13}, "C2": {"Vzz_1e21_V_per_m2": 2.17, "asymmetry": 0.5}, "C3": {"Vzz_1e21_V_per_m2": 4.16, "asymmetry": 0.16}, "C4": {"Vzz_1e21_V_per_m2": 2.22, "asymmetry": 0.72}, "C5": {"Vzz_1e21_V_per_m2": 2.87, "asymmetry": 0.39}, "C6": {"Vzz_1e21_V_per_m2": -2.93, "asymmetry": 0.11}, "H1": {"Vzz_1e21_V_per_m2": 2.7, "asymmetry": 0.05, "isotope": "2H", "quadrupole_coupling_size_MHz": 0.187, "highest_NQR_line_MHz": 0.142}, "H2": {"Vzz_1e21_V_per_m2": 2.87, "asymmetry": 0.06, "isotope": "2H", "quadrupole_coupling_size_MHz": 0.198, "highest_NQR_line_MHz": 0.152}, "N": {"Vzz_1e21_V_per_m2": -9.28, "asymmetry": 0.17, "isotope": "14N", "quadrupole_coupling_size_MHz": 4.59, "highest_NQR_line_MHz": 3.64}, "Cl1": {"Vzz_1e21_V_per_m2": 39.8, "asymmetry": 0.08, "Vzz_axis": "towards a neighbouring C", "isotope": "35Cl", "quadrupole_coupling_size_MHz": 78.6, "highest_NQR_line_MHz": 39.3}, "Cl2": {"Vzz_1e21_V_per_m2": 39.1, "asymmetry": 0.02, "Vzz_axis": "towards a neighbouring C", "isotope": "35Cl", "quadrupole_coupling_size_MHz": 77.3, "highest_NQR_line_MHz": 38.6}, "Cl3": {"Vzz_1e21_V_per_m2": 39.2, "asymmetry": 0.02, "Vzz_axis": "towards a neighbouring C", "isotope": "35Cl", "quadrupole_coupling_size_MHz": 77.4, "highest_NQR_line_MHz": 38.7}}}, "ground_state": {"method": "r²SCAN+rVV10", "program": "dft", "energy_above_hull_meV_per_atom": 224, "magnetic_order": "none"}, "notes_on_the_results": {"notes": ["By Löwdin's projections, Cl1's p orbital along the axis of Vzz holds 1.22 electrons, and the two across it 1.94 each on average; Cl2's p orbital along the axis of Vzz holds 1.24 electrons, and the two across it 1.94 each on average; Cl3's p orbital along the axis of Vzz holds 1.23 electrons, and the two across it 1.94 each on average. These counts move charge from anions to cations, so they compare only between sites with like neighbours, and to about 0.03 electron. In our tests such counts followed large changes of a gradient, but not always those of about 10%.", "The remaining notes are on the crystal's structure and ground state.", "Another structure of this formula, a measured one (COD 2211775) in space group P2_1/c, made of separate C₅H₂NCl₃ molecules, lies 11 meV per atom below the crystal."]}, "run_times": {"this_property": ["r²SCAN+rVV10 single point with electric field gradients (44 atoms, 72 k-points): 24 s on 16 vCPUs (Intel Xeon).", "r²SCAN+rVV10 single point (44 atoms, 72 k-points): 25 s on 16 vCPUs (AMD EPYC).", "Together these used 13 vCPU-minutes."]}}